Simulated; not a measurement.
{"fragment": "Ru(acac)3", "formula": "RuC15H21O6", "abbreviations": {"acac": "acetylacetonate, C5H7O2"}, "face": "Ru(0001)", "about": "Part of a network of reactions for the thermal atomic layer deposition of Ru on itself. The slab was cut from the crystal at rev-vdW-DF2's lattice (a = 2.711, c = 4.276 Å), and is 6.4 Å thick, with its lowest 50% of atoms held. In rev-vdW-DF2's tests of this slab with Cl, CO and an adatom, a finer k-mesh than the energies' moved an energy of adsorption by up to 0.01 eV (0.5%), a wider cell (where the site was the same) by 0.01 eV (0.6%), and more held layers by 0.07 eV (3.3%), where the percentages are of those energies' mean size.", "method": "Plane-wave PAW DFT. rev-vdW-DF2 made the structures and vibrations, from starts that learned potentials proposed, and r²SCAN+rVV10, optB88-vdW and RPBE are single points on those structures. optB88-vdW is close kin to rev-vdW-DF2, so their agreement shows little, and RPBE has no dispersion, so it binds large fragments too weakly. A star marks what is adsorbed. Each fragment is alone in its cell on a clean face, where a film that grows is crowded and rough. Energies are electronic, with no zero-point energy unless they say so. The slab is Ru100, with its lowest 50 atoms held, in a cell of 1.59 nm² by 27.5 Å, with a dipole correction. Its k-mesh is 2×2 shifted for structures and 3×3 shifted for energies, which are extrapolated from a Gaussian smearing of 0.2 eV. Each energy had a search for lower electronic states. rev-vdW-DF2's also tested for a magnet, and the other methods have spin only where it found one. Free molecules and solids were relaxed in rev-vdW-DF2 too, in cells and meshes of their own, and each method has one cutoff for them and the slab. Atoms count as bonded within 1.22 times the sum of their covalent radii plus 0.1 Å, and hollows of different stacking aren't told apart. Wavenumbers are with the slab held still, so by the reduced mass the stretch of a bond to one of its atoms is too low, by up to about half where that atom is much the lighter.", "search": "The learned potential PET-MAD relaxed 64 starts, which were made by bringing the free molecule down onto the face, so a form that lies behind a barrier isn't among them. It then tried 32 changes to the lowest. Another learned potential relaxed 96 more starts. DFT relaxed 5 of the proposed structures. Its state came from none of those searches' starts, but from a second search or a saddle's descent. Its metal stayed off the slab. ", "known_errors": ["Against 9 binding energies of H, O and small molecules on Ru, Rh and Ir, derived from measurements, the mean absolute error was 0.33 eV (29% of the mean size) in rev-vdW-DF2, 0.49 (43%) in r²SCAN+rVV10, 0.33 (29%) in optB88-vdW and 0.29 (25%) in RPBE. In rev-vdW-DF2, all of them were too strong. RPBE's error is mostly that of NH₃ and two alkanes, which it binds too weakly or not at all. In rev-vdW-DF2, 7 differences between them of over 0.2 eV (0.61 on average) were 25% off, and 100% had the right sign. So rev-vdW-DF2 missed our pass mark (0.2 eV and 25%, with differences under 50% off and 85% right in sign). Trends between faces are barely tested. No measured case had a halogen, a precursor or a large ligand, or was on Mo or a compound.", "In all 26 whole reactions that were checked against tabulated enthalpies (of metal halides, carbonyls and RuO₄), all four methods put the way from the gaseous precursor to the film too far uphill, by a mean 1.6 to 1.9 eV a molecule (47% to 57% of the mean size). Their spread doesn't show this error, and how it's shared among the steps is unknown.", "A random 75 early fragments were searched again, about three times as hard and from another seed. In rev-vdW-DF2 that found a state over 0.1 eV lower (3% of a mean formation energy) in 6 of them, by at most 0.8 eV. The larger ones among them had had about 50 to 65 starts on PET-MAD, where later ones have 112."], "adsorption_energy_eV": {"reaction": "Ru(acac)3(g) → Ru(acac)3*", "unpaired_electrons_in_the_gas": 1, "rev-vdW-DF2": -3.3, "r²SCAN+rVV10": -3.88, "optB88-vdW": -3.23, "RPBE": 1.01, "range": "4.89 eV, 171% of their mean size (0.65 eV without RPBE)", "signs": "differ, but only by RPBE's"}, "formation_energy_eV": {"reaction": "Ru(solid) + 15 CH4(g) + 6 H2O(g) → Ru(acac)3* + 25.5 H2(g)", "rev-vdW-DF2": 13.76, "r²SCAN+rVV10": 15.04, "optB88-vdW": 13.19, "RPBE": 20.98, "range": "7.79 eV, 49% of their mean size (1.85 eV without RPBE)", "signs": "agree"}, "desorption": {"about": "Whole, by detailed balance with an ideal gas, assuming that every collision sticks with no barrier, on 15 sites a nm². It may react sooner. The adsorbate's atoms vibrate harmonically on a rigid slab, with imaginary modes and those under 50 cm⁻¹ raised to that, which understates the entropy of what is loosely bound.", "°C": [200, 300, 400], "rev-vdW-DF2_zero_point_change_on_adsorbing_eV": -0.1, "free_energy_of_adsorption_at_10_Pa_eV": {"rev-vdW-DF2": [-1.52, -1.12, -0.73], "r²SCAN+rVV10": [-2.1, -1.7, -1.31], "optB88-vdW": [-1.45, -1.05, -0.66]}, "log10_rate_constant_per_s": {"rev-vdW-DF2": [-12.5, -6.3, -1.9], "r²SCAN+rVV10": [-18.7, -11.4, -6.3], "optB88-vdW": [-11.8, -5.7, -1.4], "range": [6.9, 5.7, 4.9]}, "unbound_at_this_structure_or_too_weakly_bound_for_a_rate_in": ["RPBE"]}, "in_rev-vdW-DF2": {"bonded": "Ru to 1 Ru; C to 1 Ru (×5); O to 1 Ru (×3)", "bonds_to_the_slab_Å": {"Ru1–Ru(s)": [2.98], "C8–Ru(s)": [2.23], "C10–Ru(s)": [2.16], "O15–Ru(s)": [2.01], "C34–Ru(s)": [2.18], "O35–Ru(s)": [2.06], "C36–Ru(s)": [2.25], "C38–Ru(s)": [2.25], "O43–Ru(s)": [2.16]}, "own_bonds_Å": {"C2–C6": 1.5, "Ru1–O7": 2.04, "C6–O7": 1.27, "C6–C8": 1.46, "C8–C10": 1.5, "C10–C11": 1.52, "Ru1–O15": 2.1, "C10–O15": 1.42, "C16–C20": 1.51, "Ru1–O21": 2.0, "C20–O21": 1.29, "C20–C22": 1.4, "C22–C24": 1.41, "C24–C25": 1.5, "Ru1–O29": 2.02, "C24–O29": 1.28, "C30–C34": 1.52, "Ru1–O35": 2.08, "C34–O35": 1.42, "C34–C36": 1.48, "C36–C38": 1.44, "C38–C39": 1.51, "Ru1–O43": 2.09, "C38–O43": 1.39}, "bader_charge_e": -1.2, "bader_charges_e": {"Ru1": 1.43, "C2": 0.0, "C6": 0.78, "O7": -1.08, "C8": -0.19, "C10": 0.36, "C11": 0.03, "O15": -0.98, "C16": 0.02, "C20": 0.71, "O21": -1.06, "C22": -0.05, "C24": 0.75, "C25": 0.02, "O29": -1.05, "C30": 0.03, "C34": 0.36, "O35": -0.98, "C36": -0.11, "C38": 0.43, "C39": 0.02, "O43": -1.01}, "work_function_eV": {"clean": 5.29, "with_it": 3.93}, "d_band_centre_of_the_bonded_atoms_when_clean_eV": -1.46, "largest_move_of_a_slab_atom_Å": 0.11, "wavenumbers_cm-1": "32 50 55 64 75 86 90 94 95 113 115 126 166 169 172 179 188 190 211 216 227 232 238 244 249 251 264 269 277 281 306 310 320 374 383 387 411 428 431 447 450 466 512 534 539 545 570 576 594 610 644 647 670 676 766 774 785 800 832 846 918 928 931 938 961 977 984 988 996 999 1002 1010 1015 1018 1020 1038 1073 1121 1125 1153 1174 1181 1239 1264 1274 1330 1336 1337 1345 1347 1349 1368 1387 1390 1401 1404 1409 1415 1416 1418 1420 1425 1427 1428 1444 1473 1505 1527 2584 2778 2895 2914 2922 2924 2948 2948 2982 2984 2989 3002 3007 3007 3008 3014 3023 3025 3049 3050 3110", "poses_and_their_eV_above_it_on_the_structures_mesh": [["Ru to 1 Ru; C to 1 Ru (×5); O to 1 Ru (×3)", 0.0], ["C to 1 Ru (×5); O to 1 Ru (×3)", 0.14], ["Ru to 1 Ru; C to 1 Ru (×5); O to 2 Ru; O to 1 Ru (×2)", 0.19], ["C to 1 Ru (×4); O to 1 Ru (×2)", 0.48], ["H to 1 Ru; O to 1 Ru (×3); C to 1 Ru (×3)", 0.62]], "structure_Å": "Ru1 0.00 0.00 2.82; C2 -3.90 1.68 3.42; H3 -4.53 2.26 2.74; H4 -3.94 2.15 4.42; H5 -4.29 0.66 3.52; C6 -2.47 1.64 2.97; O7 -1.70 0.84 3.58; C8 -1.99 2.59 1.97; H9 -2.66 3.50 2.02; C10 -0.54 2.98 2.00; C11 -0.12 3.91 3.13; H12 0.93 4.21 3.01; H13 -0.74 4.81 3.14; H14 -0.22 3.39 4.10; O15 0.34 1.88 1.93; C16 0.19 -2.70 6.15; H17 0.89 -2.84 6.98; H18 0.16 -3.63 5.55; H19 -0.82 -2.55 6.55; C20 0.58 -1.54 5.27; O21 -0.21 -1.38 4.26; C22 1.69 -0.76 5.58; H23 2.27 -1.04 6.46; C24 2.05 0.42 4.91; C25 3.25 1.22 5.35; H26 4.02 1.17 4.56; H27 2.97 2.28 5.46; H28 3.67 0.85 6.29; O29 1.43 0.92 3.91; C30 -2.43 -3.12 3.05; H31 -2.47 -4.22 3.05; H32 -2.18 -2.76 4.06; H33 -3.42 -2.74 2.78; C34 -1.39 -2.63 2.06; O35 -1.42 -1.22 1.91; C36 -0.03 -3.21 2.16; H37 -0.04 -4.23 2.58; C38 1.27 -2.61 2.15; C39 2.41 -3.34 2.82; H40 2.26 -4.43 2.82; H41 3.39 -3.11 2.34; H42 2.50 -2.98 3.87; O43 1.52 -1.24 2.11; Ru(s) -0.67 -0.83 0.03; Ru(s) -2.05 1.51 0.02; Ru(s) -0.56 3.83 0.02; Ru(s) 0.76 1.50 0.00; Ru(s) -1.93 -3.21 0.03; Ru(s) 0.79 -3.26 0.06; Ru(s) 2.11 -0.89 0.06"}, "run_times": ["a search for a fragment's poses with the learned potential PET-MAD (143 atoms): 813 s on 16 vCPUs (AMD EPYC).", "relaxations with a learned potential, and not DFT (143 atoms): 33 s on one shared H100.", "rev-vdW-DF2 relaxation of a slab, 7 runs (100 to 143 atoms): 82 to 2,317 s each on 16 vCPUs (AMD EPYC, AMD EPYC 9755).", "rev-vdW-DF2 single point on a slab, with a search for lower electronic states, 3 runs (100 to 143 atoms): 43 to 2,869 s each on 16 vCPUs (AMD EPYC, AMD EPYC 9755).", "r²SCAN+rVV10 single point on a slab, with a search for lower electronic states, 2 runs (100 to 143 atoms): 330 to 1,698 s each on 16 vCPUs (AMD EPYC, AMD EPYC 9755).", "optB88-vdW single point on a slab, with a search for lower electronic states, 2 runs (100 to 143 atoms): 94 to 410 s each on 16 vCPUs (AMD EPYC, AMD EPYC 9755).", "RPBE single point on a slab, with a search for lower electronic states, 2 runs (100 to 143 atoms): 73 to 297 s each on 16 vCPUs (AMD EPYC, AMD EPYC 9755).", "rev-vdW-DF2 force constants of an adsorbate by finite differences in the DFT code, 8 runs (143 atoms): 2,693 to 3,946 s each on 16 vCPUs (AMD EPYC 9755, Intel Xeon Platinum 8488C)."]}